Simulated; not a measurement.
{"formula": "La2Pd4Ga3Si", "space_group": "P-4m2", "property": "relaxed structure and formation energy", "method": {"name": "r²SCAN", "program": "dft", "known_error": "On alloys and other crystals with few anions or none in our tests, it missed measured formation enthalpies by 0.05 eV per atom and volumes by 1.5% on average. Its competing phases and elements may have used any of our builds. Put on one zero, their energies agreed within 0.13 meV per atom in nine of ten, but about one magnetic run in fifty ended in another state."}, "notes": ["A learned potential took the relaxation's first steps, and DFT finished it. No distortion of lower symmetry was looked for, except any that an order of spins or orbitals brings, so the crystal may be unstable against one.", "The hull is built from a list of measured and predicted phases of these elements, in the same method. Most of those were relaxed by a learned potential and then loosely by DFT, which in a few left the potential's cell as it was.", "In our tests the cohesive energies of 22 transition metals missed by 0.4 eV per atom on average, and a compound carries its elements' errors in proportion.", "The states at the Fermi level are averaged over about 0.1 eV.", "A label such as Pd1 counts that element's sites, in the structure's order.", "Our list of phases has no other structure of this formula, so none was compared."], "values": {"formation_energy_eV_per_atom": -0.875, "energy_above_hull_meV_per_atom": 23, "cohesive_energy_eV_per_atom": 4.62, "band_gap_eV": 0.0, "states_at_fermi_level_per_eV_per_atom": 0.57, "unenhanced_sommerfeld_coefficient_mJ_per_K2_per_mol_of_atoms": 1.34, "density_g_per_cm3": 8.08, "volume_Å3_per_atom": 19.32, "magnetic_order": "none", "dimensions_of_bonding": 3, "is_polar": false, "nearest_neighbours_Å": {"Pd–Ga": 2.51, "Pd–Si": 2.51, "La–Ga": 3.29}, "neighbours": {"La": "6 Ga (2 at 3.29 and 4 at 3.37 Å), 2 Si at 3.29 Å and 8 Pd (4 at 3.35 and 4 at 3.36 Å)", "Pd1 and Pd2": "4 Ga at 2.53 Å, 4 Pd at 3.11 Å and 4 La at 3.36 Å [distorted cuboctahedron]", "Pd3": "3 Ga (2 at 2.51 and 1 at 2.53 Å), 2 Si at 2.51 Å and 4 La at 3.35 Å", "Ga1": "4 Pd at 2.51 Å, 4 Si at 3.11 Å and 4 La at 3.29 Å", "Ga2": "5 Pd at 2.53 Å and 4 La at 3.37 Å", "Si": "4 Pd at 2.51 Å, 4 Ga at 3.11 Å and 4 La at 3.29 Å"}, "shortest_distances_of_other_pairs_Å": {"Ga–Ga": 3.99}, "lowest_mixture_of_other_formulas": [{"formula": "LaPd2Ga2", "space_group": "P4/nmm", "share_of_atoms": 0.5, "formation_energy_eV_per_atom": -0.87, "structure_is_from": "the Materials Project"}, {"formula": "LaPd2GaSi", "space_group": "P4/nmm", "share_of_atoms": 0.5, "formation_energy_eV_per_atom": -0.926, "structure_is_from": "OQMD"}], "energy_above_that_mixture_meV_per_atom": 23}, "structure": {"cell": {"a": 4.404, "c": 9.964}, "sites": [["La", "2g", 0, 0.5, 0.2548], ["Pd", "1a", 0, 0, 0], ["Pd", "1b", 0.5, 0.5, 0], ["Pd", "2g", 0, 0.5, 0.6207], ["Ga", "1c", 0.5, 0.5, 0.5], ["Ga", "2g", 0, 0.5, 0.8751], ["Si", "1d", 0, 0, 0.5]], "relaxed_in": "r²SCAN", "before_relaxation": {"source": "a calculated one from the Alexandria database", "space_group": "P-4m2", "cell": {"a": 4.381, "c": 10.214}, "sites": [["La", "2g", 0, 0.5, 0.2579], ["Pd", "1a", 0, 0, 0], ["Pd", "1b", 0.5, 0.5, 0], ["Pd", "2g", 0, 0.5, 0.6224], ["Ga", "1c", 0.5, 0.5, 0.5], ["Ga", "2g", 0, 0.5, 0.8716], ["Si", "1d", 0, 0, 0.5]]}}, "notes_on_the_results": {"notes": ["The formation energy is relative to double hcp La, fcc Pd (ferromagnetic in r²SCAN, unlike the real metal; the moments lower that metal by about 10 meV per Pd atom), α-Ga and diamond Si.", "No lower state came from starting with parallel or opposed spins."]}, "run_times": {"relaxation_and_ground_state": ["The learned potential PET-MAD, first guess at the structure, which DFT may not use (10 atoms): 11 s on 4 vCPUs (AMD EPYC).", "r²SCAN single point, 8 runs (10 atoms): from 10 s (196 k-points, light settings) to 37 s (192 k-points, spin-polarised, light settings) on 4 vCPUs (Intel Xeon), summing to 2.9 min.", "r²SCAN single point, 4 runs (20 atoms, spin-polarised, light settings): from 31 s to 49 s (both of those: 96 k-points) on 16 vCPUs (Intel Xeon), summing to 2.4 min.", "r²SCAN relaxation (10 atoms, 196 k-points, 5 steps): 26 s on 4 vCPUs (Intel Xeon).", "r²SCAN relaxation (10 atoms, 486 k-points, 5 steps): 23 s on 16 vCPUs (Intel Xeon).", "r²SCAN single point with band energies (10 atoms, 256 k-points, bands at 126 k-points): 18 s on 16 vCPUs (Intel Xeon).", "Together these used 63 vCPU-minutes."]}}